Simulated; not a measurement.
{"formula": "Pt8B2P", "space_group": "C2/m", "property": "electric field gradients and quadrupole couplings", "method": {"name": "r²SCAN", "program": "dft", "known_error": "In our tests on 74 crystals, 83 quadrupole couplings of various elements lay typically 10% from the measured ones, and within 25% four times in five, though small ones can be far off."}, "notes": ["The gradients are for atoms at rest. Vzz is the tensor's principal value of largest size. A coupling is the size of eQVzz/h, for the isotope's tabulated quadrupole moment Q (Stone, IAEA, INDC(NDS)-0833, 2021). A site's number counts its element's sites in the structure's order.", "Spin–orbit coupling is left out, which can move the gradients at and beside Pt. In our tests it moved some heavy elements' by next to nothing, and Bi's in Bi₂Se₃ by over half."], "caution": "Some of these results are doubtful; see the notes after them.", "values": {"sites": {"Pt1": {"Vzz_1e21_V_per_m2": null}, "Pt2": {"Vzz_1e21_V_per_m2": null}, "Pt3": {"Vzz_1e21_V_per_m2": null}, "Pt4": {"Vzz_1e21_V_per_m2": null}, "B": {"Vzz_1e21_V_per_m2": -0.57, "asymmetry": 0.94, "Vzz_axis": "towards a neighbouring Pt", "isotope": "11B", "quadrupole_coupling_size_MHz": 0.56, "highest_NQR_line_MHz": 0.319}, "P": {"Vzz_1e21_V_per_m2": 4.29, "asymmetry": 0.3}}}, "structure": {"cell": {"a": 15.997, "b": 3.501, "c": 5.644, "beta": 97.56}, "sites": [["Pt", "4i", 0.0738, 0, 0.6714], ["Pt", "4i", 0.1955, 0, 0.3746], ["Pt", "4i", 0.3131, 0, 0.0664], ["Pt", "4i", 0.436, 0, 0.7689], ["B", "4i", 0.3435, 0, 0.4331], ["P", "2a", 0, 0, 0]], "relaxed_in": "r²SCAN", "starting_structure": "a calculated one from the Alexandria database"}, "ground_state": {"method": "r²SCAN", "program": "dft", "energy_above_hull_meV_per_atom": 46, "magnetic_order": "none"}, "notes_on_the_results": {"notes": ["In 10²¹ V/m², Vzz comes out as −9.33 (asymmetry 0.59) at Pt1, −7.68 (asymmetry 0.79) at Pt2, −8.21 (asymmetry 0.73) at Pt3 and −11.1 (asymmetry 0.26) at Pt4. That isn't given as a value, since it's what is left of large parts that cancel, on which our codes have disagreed.", "By Löwdin's projections, B's p orbital along the axis of Vzz holds 0.91 electrons, and the two across it 0.86 each on average. These counts move charge from anions to cations, so they compare only between sites with like neighbours, and to about 0.03 electron. In our tests an imbalance of under 0.2 electron followed the gradient poorly.", "At P, a coarser mesh of k-points may change the gradient by up to a quarter, or by 0.04 × 10²¹ V/m² where it is small.", "Where the asymmetry is near 1, Vzz's sign and axis say little."]}, "run_times": {"this_property": ["r²SCAN single point with electric field gradients, 2 runs (11 atoms): 23 s (588 k-points) and 27 s (1,200 k-points) on 16 vCPUs (Intel Xeon).", "r²SCAN single point (11 atoms, 588 k-points): 19 s on 16 vCPUs (Intel Xeon).", "Together these used 18 vCPU-minutes."]}}